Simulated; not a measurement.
{"formula": "Y6Zn2Sb", "space_group": "Immm", "property": "Mössbauer parameters", "of": {"nucleus": "121Sb"}, "method": {"name": "r²SCAN", "program": "dft", "known_error": "In our tests its isomer shifts missed 16 measured ones by 0.5 mm/s on average, and its quadrupole couplings missed 83 measured ones of various elements, three of them Sb's, by 10% in the median."}, "notes": ["The parameters are for atoms at rest. Velocities are for the γ ray of 37.13 keV. The coupling is eQVzz, for the ground level's tabulated quadrupole moment Q of −543 mb (Stone, IAEA, INDC(NDS)-0833, 2021). A site's number counts its element's sites in the structure's order.", "The isomer shift is against InSb, from the density at the nucleus by a straight line that is fitted to the measured shifts of 16 sites. In our tests that line put InSb itself at +0.47 mm/s, and not at zero. How well it ranks similar crystals hasn't been tested.", "Spin–orbit coupling is left out, which can move the gradients at and beside Sb. In our tests it moved some heavy elements' by next to nothing, and Bi's in Bi₂Se₃ by over half."], "values": {"sites": {"Sb1": {"isomer_shift_mm_per_s": 1.11, "quadrupole_coupling_mm_per_s": -1.71, "Vzz_1e21_V_per_m2": 3.89, "asymmetry": 0.38, "Vzz_axis": "along b"}, "Sb2": {"isomer_shift_mm_per_s": 1.33, "quadrupole_coupling_mm_per_s": 2.31, "Vzz_1e21_V_per_m2": -5.27, "asymmetry": 0.15, "Vzz_axis": "along b"}}, "mean_isomer_shift_mm_per_s": 1.22}, "structure": {"cell": {"a": 9.663, "b": 9.361, "c": 10.966}, "sites": [["Y", "8l", 0, 0.1953, 0.18], ["Y", "8m", 0.2999, 0, 0.2234], ["Y", "8n", 0.3123, 0.2917, 0], ["Zn", "4e", 0.141, 0, 0], ["Zn", "4i", 0, 0, 0.383], ["Sb", "2b", 0, 0.5, 0.5], ["Sb", "2d", 0.5, 0, 0.5]], "relaxed_in": "r²SCAN", "starting_structure": "a calculated one from the Alexandria database"}, "ground_state": {"method": "r²SCAN", "program": "dft", "energy_above_hull_meV_per_atom": 88, "magnetic_order": "none"}, "notes_on_the_results": {"notes": ["By Löwdin's projections, Sb1's valence shell holds 1.53 s and 3.88 p electrons, of which the p orbital along the axis of Vzz holds 1.27 electrons, and the two across it 1.30 each on average; Sb2's valence shell holds 1.59 s and 3.99 p electrons, of which the p orbital along the axis of Vzz holds 1.36 electrons, and the two across it 1.32 each on average. These counts move charge from anions to cations, so they compare only between sites with like neighbours, and to about 0.03 electron. In our tests an imbalance of under 0.2 electron followed the gradient poorly. In a few test crystals an s electron was worth about −19 mm/s of shift, and a p electron +1."]}, "run_times": {"this_property": ["r²SCAN single point with electric field gradients, 2 runs (18 atoms): 21 s (192 k-points) and 54 s (384 k-points) on 16 vCPUs (Intel Xeon).", "r²SCAN single point (18 atoms, 192 k-points): 35 s on 16 vCPUs (Intel Xeon).", "Together these used 29 vCPU-minutes."]}}